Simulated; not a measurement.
{"formula": "InMoF6", "space_group": "R-3", "property": "band gap and magnetic moments under pressure", "method": {"name": "r²SCAN+U (U = 2.7 eV on Mo), from cells of slightly less and more volume with the shape and atoms relaxed, at 0 K", "program": "dft", "known_error": "In our tests of r²SCAN on nine mostly stiff crystals without moments, the gap's dE/d ln V was on average 1.0 eV from the measured one and its dE/dP 7 meV per GPa, though a soft crystal's error per GPa can be many times that, and those tests say nothing of a magnet's slopes."}, "notes": ["The remaining notes are on the crystal's structure and ground state.", "The gap in r²SCAN+U may be too narrow, but a U on Mo or W can also open a gap in a crystal that is really a metal.", "r²SCAN+U can choose the wrong magnetic order, or give one to a crystal that really has none."], "caution": "Some of these results are doubtful; see the notes after them.", "structure": {"cell": {"a": 5.225, "c": 14.626}, "sites": [["In", "3a", 0, 0, 0], ["Mo", "3b", 0, 0, 0.5], ["F", "18f", 0.0018, 0.3613, 0.2501]], "relaxed_in": "r²SCAN+U (U = 2.7 eV on Mo)", "starting_structure": "a calculated one, made by putting other elements into a structure from the Materials Project or the Crystallography Open Database and relaxing it with the learned potential PET-OMat"}, "values": {"gap_slope_with_pressure_meV_per_GPa": -9.4, "gap_slope_with_log_volume_eV": 0.19, "least_direct_gap_slope_with_log_volume_eV": 0.52, "log_moment_slope_with_log_volume": 0.0, "hydrostatic_bulk_modulus_GPa": 20.2}, "ground_state": {"method": "r²SCAN+U", "program": "dft", "energy_above_hull_meV_per_atom": 2, "band_gap_eV": 3.36, "magnetic_order": "ferromagnetic", "kind_of_order_is_decided_in_this_method": false}, "notes_on_the_results": {"notes": ["With 2% less and more volume (steps of 0.02 in ln V), and the shape and atoms relaxed, in the same magnetic order, the pressure changes by +0.44 and −0.37 GPa, which is a bulk modulus of 20.2 GPa. Each 1% of volume changes a by 0.58% and c by −0.15%.", "The r²SCAN+U gap changes by −3 meV when squeezed and by +4 meV when stretched, so dE/d ln V is 0.19 eV and dE/dP is −9.4 meV per GPa.", "The least direct gap changes by −8 meV when squeezed and by +12 meV when stretched, so its dE/d ln V is 0.52 eV and its dE/dP is −25.7 meV per GPa.", "The integral of the spin density's size, which is 0.39 μB per atom, changes by 0.00% when squeezed and by 0.00% when stretched, so d ln m/d ln V is 0.00. The net moment doesn't change.", "A slope of under 1 eV in the volume is within the method's error, so even its sign is unsure.", "The remaining notes are on the crystal's structure and ground state.", "The magnetic order is undecided, since the lowest states are too close to rank with confidence.", "The gap depends on the order: in r²SCAN+U and on the same k-points, another state, with opposed spins and no net moment, has a gap that is 0.12 eV wider."]}, "run_times": {"this_property": ["r²SCAN+U relaxation in a fixed cell, 5 runs (8 atoms, 7×7×7 k-mesh, spin-polarised): from 8 s (1 step) to 12 s (4 steps) on 16 vCPUs (AMD EPYC), summing to 52 s.", "r²SCAN+U single point with band energies, 3 runs (8 atoms, 7×7×7 k-mesh, bands at 52 k-points, spin-polarised): 7 to 9 s each on 16 vCPUs (AMD EPYC), summing to 23 s.", "Together these used 20 vCPU-minutes."]}}